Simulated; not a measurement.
{"formula": "Bi2Sn2O7", "space_group": "Fd-3m", "property": "surface energy and band edges", "of": {"face": "(1 1 1)", "terminations": ["3 O, with O at 0.27 Å beneath it as cut", "3 O, with BiSn3 at 0.50 Å beneath it as cut"]}, "method": {"name": "r²SCAN on a slab", "program": "dft"}, "notes": ["The cut breaks 8.2 Bi–O (2.30 to 2.60 Å) and 6.1 Sn–O (2.07 Å) bonds per nm², for the two new faces together.", "The slab's two sides differ, so its energy and stress are their means, and any pair of numbers is in the order of the terminations.", "The slab is bare and stoichiometric. A learned potential (PET-OMat) chose its cut.", "The values leave out spin–orbit coupling.", "The remaining notes are on the crystal's structure and ground state.", "A real form can lie above another if it is made at high pressure or temperature. DFT can also misrank two forms, as r²SCAN puts rutile above anatase, and hcp Co above bcc.", "With spin–orbit coupling a gap in r²SCAN is usually too narrow, so it needn't be nearer the real one than the gap without."], "caution": "Some of these results are doubtful; see the notes after them.", "structure": {"origin_choice": 2, "cell": {"a": 10.625}, "sites": [["Bi", "16c", 0, 0, 0], ["Sn", "16d", 0.5, 0.5, 0.5], ["O", "8a", 0.125, 0.125, 0.125], ["O", "48f", 0.4191, 0.125, 0.125]], "relaxed_in": "r²SCAN", "starting_structure": "a calculated one from the Materials Project", "slab": {"atoms": 66, "thickness_A": 18.4, "surface_cell": {"a": 7.51, "b": 7.51, "gamma": 120.0}}}, "values": {"mean_surface_energy_J_per_m2": null, "ionisation_energy_eV": null, "electron_affinity_eV": null}, "ground_state": {"method": "r²SCAN", "program": "dft", "energy_above_hull_meV_per_atom": 22, "magnetic_order": "none"}, "notes_on_the_results": {"notes": ["As cut, the slab has an electric field inside, from a polar cut or from charge that passes between its sides, and it wasn't relaxed. Another termination of this face needn't have one. Such a field tilts a slab's levels, and makes its energy depend on its thickness. So its figures are unreliable, and none is given as a value.", "The remaining notes are on the crystal's structure and ground state.", "The crystal lies 22 meV per atom above another structure of this formula, one from OQMD in space group Cc.", "Without spin–orbit coupling, a wide gap in r²SCAN of an oxide of Bi is typically within about 10% of the measured edge of absorption."], "on_the_method": {"known_error": "None applies, since it gives no value."}}, "run_times": {"this_property": ["The learned potential PET-OMat, first guess at the structure, which DFT may not use (22 atoms): 9 s on 4 vCPUs (Intel Xeon).", "The learned potential PET-OMat, screening and relaxations of candidate slabs, 5 runs: from 79 s to 5.2 min (both of those: at most 128 atoms, 1 face) on 16 vCPUs, summing to 18 min.", "r²SCAN relaxation in a fixed cell, 4 runs (cell with vacuum): from 2.7 min (44 atoms, 9 k-points, 7 steps) to 35 min (110 atoms, 6 k-points, 12 steps) on 16 vCPUs (AMD EPYC), summing to 57 min.", "r²SCAN single point, 12 runs: from 31 s (66 atoms, 9 k-points, cell with vacuum) to 42 min (176 atoms, 9 k-points, cell with vacuum) on 16 vCPUs, summing to 88 min.", "r²SCAN single point, 6 runs: from 7 s (22 atoms, 36 k-points) to 82 s (44 atoms, 9 k-points, cell with vacuum) on 4 vCPUs (AMD EPYC), summing to 3.4 min.", "r²SCAN single point, 2 runs (176 atoms, 32 k-points, cell with vacuum): 77 min to 1.8 h each on 32 vCPUs (AMD EPYC).", "r²SCAN single point with band energies, 2 runs (cell with vacuum): 3.2 min (66 atoms, 9 k-points, bands at 16 k-points) and 12 min (110 atoms, 6 k-points, bands at 14 k-points) on 16 vCPUs (AMD EPYC).", "r²SCAN single point with band energies, 2 runs (22 atoms, bands at 1 k-point): 4 s (16 k-points) and 5 s (3×3×3 k-mesh) on 4 vCPUs (AMD EPYC).", "HSE06 single point with band energies (22 atoms, 16 k-points, bands at 2 k-points): 18 s on 16 vCPUs (AMD EPYC).", "HSE06 single point (44 atoms, 4 k-points, cell with vacuum): 5.8 min on 16 vCPUs (AMD EPYC).", "Together these used 147 vCPU-hours.", "These runs were for 6 cuts of its faces together."]}}